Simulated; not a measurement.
{"formula": "TiMoGa", "space_group": "I4/mmm", "property": "electric field gradients and quadrupole couplings", "method": {"name": "r²SCAN", "program": "dft", "known_error": "In our tests on 74 crystals, 83 quadrupole couplings of various elements lay typically 10% from the measured ones, and within 25% four times in five, though small ones can be far off."}, "notes": ["The gradients are for atoms at rest. Vzz is the tensor's principal value of largest size. A coupling is the size of eQVzz/h, for the isotope's tabulated quadrupole moment Q (Stone, IAEA, INDC(NDS)-0833, 2021)."], "caution": "Some of these results are doubtful; see the notes after them.", "values": {"sites": {"Ti": {"Vzz_1e21_V_per_m2": -2.6, "asymmetry": 0.0, "isotope": "49Ti", "quadrupole_coupling_size_MHz": 15.5, "highest_NQR_line_MHz": 3.33}, "Mo": {"Vzz_1e21_V_per_m2": -4.23, "asymmetry": 0.2, "isotope": "95Mo", "quadrupole_coupling_size_MHz": 2.25, "highest_NQR_line_MHz": 0.669}, "Ga": {"Vzz_1e21_V_per_m2": -3.68, "asymmetry": 0.0, "Vzz_axis": "along c (towards a neighbouring Ti)", "isotope": "69Ga", "quadrupole_coupling_size_MHz": 15.2, "highest_NQR_line_MHz": 7.6}}}, "structure": {"cell": {"a": 3.699, "c": 14.096}, "sites": [["Ti", "4e", 0, 0, 0.1716], ["Mo", "4c", 0, 0.5, 0], ["Ga", "4e", 0, 0, 0.3582]], "relaxed_in": "r²SCAN", "starting_structure": "a calculated one from the Alexandria database"}, "ground_state": {"method": "r²SCAN", "program": "dft", "energy_above_hull_meV_per_atom": 79, "magnetic_order": "none"}, "notes_on_the_results": {"notes": ["By Löwdin's projections, Ga's p orbital along the axis of Vzz holds 0.95 electrons, and the two across it 0.85 each on average. These counts move charge from anions to cations, so they compare only between sites with like neighbours, and to about 0.03 electron. In our tests an imbalance of under 0.2 electron followed the gradient poorly.", "At Ti and Mo, a coarser mesh of k-points may change the gradient by up to a quarter, or by 0.04 × 10²¹ V/m² where it is small.", "The remaining notes are on the crystal's structure and ground state.", "Another structure of this formula, one from our own calculations in space group P6_3/mmc, lies 66 meV per atom below the crystal."]}, "run_times": {"this_property": ["r²SCAN single point with electric field gradients (6 atoms, 4,096 k-points): 7 s on 16 vCPUs (AMD EPYC).", "r²SCAN single point with electric field gradients (6 atoms, 1,944 k-points): 17 s on 4 vCPUs (AMD EPYC).", "r²SCAN single point (6 atoms, 1,125 k-points): 15 s on 4 vCPUs (AMD EPYC).", "Together these used 4.0 vCPU-minutes."]}}